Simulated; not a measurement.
{"material": "amorphous SiO₂/largely crystalline HfO₂ with an oxide layer of 50% Ga and 50% Sn, at 3.6×10¹⁴ cations/cm²", "family": "thinner and thicker dipole layers between amorphous silica and largely crystalline hafnia", "design": {"dopant": "Sn", "codopant": "Ga", "share": 50, "cations": 4}, "added_cations_1e14_per_cm2": {"Ga": 1.81, "Sn": 1.81}, "method": "Learned potentials made this structure. NEP89 quenched the two films, and PET-MAD relaxed them, and then, with every mass set to 25 u, melted the middle of the stack at 5000 K, held it at 3200 K for 4.5 ps, cooled it to 1400 K in 9 ps and then to 100 K, and relaxed it. r²SCAN at 500 eV (PAW, Γ point, dipole correction) then relaxed it for up to 12 steps, towards 0.12 eV/Å. Atoms tagged 0 stayed where the potentials put them, and those tagged 2 moved as one body. The undoped stacks' and crystalline oxides' values were calculated beforehand in the DFT code, with the same PAW files. A threshold shift is the vacuum step of a blank, which is the same stack with a layer of HfO₂, less this stack's. The blank's layer has as many cations as this one. What HSE06 adds to the blank is taken from a blank with eight. No cell was tested for whether bonds still join the silica to the hafnia.", "check_against_measurements": "At this dose the method failed its check. With La, Al and Y, mean shifts from the blank were 0.165 V off, where predicting no shift gives 0.166, though the three came out in the measured order. From the stack with no layer, which wasn't the check's zero, they were 0.05 V off. The measured values were interpolated or scaled from other doses, and the other elements and quantities are unchecked at this one. No measured shift was compared for Ga. No measured shift was compared for Sn.", "limits": "There is no silicon channel, gate metal or fixed charge, and the layer was put at the interface by hand. The potentials have no explicit long-range electrostatics. PET-MAD's energies favour large dipoles more than r²SCAN's do, so it probably exaggerates differences between layers. The slab's free faces can set its gap. The melt's height is fixed by an assumed volume for each oxide, which the added thickness mostly repeats.", "note": "This is one small glass. Its step scatters from glass to glass by 0.6 to 1.2 V, depending on the layer, so only the mean of many is a prediction. A state's shares are as the DFT code divides it among the atoms, and another division would give other shares.", "zero_of_the_shifts": "The blank only adds HfO₂ to HfO₂, which should shift nothing, yet its vacuum step lies 0.21 ± 0.05 V from that of the stack with no layer, for an unknown cause. So the zero of these shifts is unsure by about that much, and those from the blank were mostly more negative than the measured ones.", "threshold_shift_of_all_cells_V": {"mean": 0.028, "standard_error": 0.079, "cells": 119, "mean_from_the_stack_with_no_layer": 0.277}, "r2SCAN": {"vacuum_step_hafnia_less_silica_eV": -0.553, "slab_gap_eV": 2.072, "highest_filled_state_shares": {"O": 0.94, "Si": 0.0, "Hf": 0.05, "Sn": 0.0, "Ga": 0.0}, "lowest_empty_state_shares": {"O": 0.59, "Si": 0.05, "Hf": 0.01, "Sn": 0.35, "Ga": 0.01}, "threshold_shift_V": -1.059, "largest_force_left_eV_per_angstrom": 0.055, "dopants": {"Ga": {"effective_coordination_number": 3.85, "oxygen_bond_angstrom": 1.857, "share_of_its_oxygens_on_Si": 0.75, "share_of_its_oxygens_on_Hf": 0.62}, "Sn": {"effective_coordination_number": 4.02, "oxygen_bond_angstrom": 1.976, "share_of_its_oxygens_on_Si": 0.89, "share_of_its_oxygens_on_Hf": 0.22}}, "Si_O_Si_bridges": 39, "oxygens_on_one_Si": 18, "O_O_bonds": 0}, "structure_from_the_learned_potentials": {"cell_angstrom": [10.5, 10.5, 28.0], "elements": "O O O O O O Si O O O O Si O Si O O O O O O Si Si O O O Si O O Si Si O O Si O O O Si Si O O O Si O Si O Si O O O O O Si Si Si O O Si Si O Si O Si O Si O O O Si O O O Si O Hf Hf O O Hf O Hf Hf O O Hf O O Hf O O O O O Hf Hf Hf O O O O O O Hf O Hf O O O Hf O Hf O Hf Hf Hf O O Hf O O O O O O Hf O O O O O O O O Hf O O O Hf Hf O O Hf Hf O O O O O O Sn O O Ga Ga Sn O", "tags": "01110010100100101010101110010100001011001011010001100111001001001101110112221122112222222111111122212222122211122111112121111222112112212122211111111111111", "positions_angstrom": [[5.513, 0.102, 5.771], [9.411, 0.698, 9.986], [10.159, 5.858, 12.262], [6.097, 6.891, 10.655], [1.048, 9.253, 6.534], [4.401, 6.578, 8.659], [4.342, 3.586, 9.924], [0.268, 1.223, 5.73], [2.472, 8.748, 13.645], [9.171, 1.807, 7.716], [7.974, 6.078, 5.602], [4.632, 4.17, 15.889], [6.774, 4.021, 6.58], [9.333, 6.546, 8.343], [8.47, 10.25, 12.261], [2.059, 8.61, 8.848], [0.435, 10.394, 13.134], [5.366, 3.629, 8.662], [9.569, 6.764, 9.935], [2.837, 3.448, 9.221], [5.134, 7.654, 9.598], [8.251, 4.642, 6.38], [4.279, 5.002, 10.781], [9.117, 9.356, 14.726], [6.498, 4.682, 12.193], [6.03, 10.327, 8.785], [4.247, 4.987, 6.617], [6.715, 0.096, 10.232], [10.263, 1.562, 8.868], [2.408, 8.678, 10.386], [8.074, 7.434, 7.789], [4.642, 2.486, 6.363], [9.298, 1.867, 6.096], [9.106, 3.44, 5.658], [2.907, 0.784, 13.499], [2.879, 0.58, 6.27], [8.09, 0.69, 10.966], [7.25, 5.351, 15.196], [4.71, 0.629, 8.244], [7.489, 8.835, 5.675], [7.753, 3.937, 14.65], [4.408, 0.924, 6.654], [1.538, 7.445, 11.218], [0.062, 5.603, 13.832], [7.22, 0.104, 7.731], [5.445, 5.748, 11.653], [5.75, 8.758, 8.548], [9.016, 5.047, 7.77], [2.831, 7.26, 6.714], [1.775, 3.181, 11.789], [2.129, 9.982, 11.255], [1.318, 0.357, 6.65], [1.547, 7.996, 7.441], [1.552, 3.612, 10.24], [5.939, 5.082, 16.16], [1.185, 5.194, 10.151], [7.268, 7.373, 6.355], [4.265, 6.544, 7.037], [8.158, 6.022, 16.41], [5.257, 3.793, 7.049], [1.049, 0.831, 8.187], [9.384, 0.009, 13.589], [5.643, 7.14, 6.395], [7.098, 10.354, 6.12], [4.787, 2.494, 11.021], [3.969, 8.307, 10.586], [0.276, 7.023, 7.723], [1.987, 10.143, 12.896], [4.637, 6.506, 12.873], [0.28, 2.88, 9.605], [8.124, 0.929, 5.458], [0.284, 6.282, 10.872], [2.287, 2.13, 18.352], [0.442, 1.986, 22.112], [0.442, 7.241, 22.11], [5.694, 3.139, 22.533], [3.711, 8.007, 16.886], [4.12, 1.553, 14.893], [9.196, 8.391, 22.534], [9.193, 9.826, 21.006], [0.465, 1.223, 18.474], [0.176, 2.594, 16.853], [2.187, 8.389, 22.536], [7.442, 7.242, 22.115], [7.441, 0.737, 20.525], [3.941, 0.737, 20.523], [2.192, 4.575, 21.013], [5.692, 8.39, 22.542], [9.192, 5.948, 22.483], [5.465, 4.78, 18.9], [5.754, 2.1, 18.869], [10.47, 7.949, 17.451], [5.54, 8.85, 17.197], [1.932, 3.67, 16.989], [7.699, 1.717, 18.607], [9.202, 1.444, 14.273], [7.445, 3.463, 20.718], [3.942, 5.988, 20.528], [0.445, 5.98, 20.53], [4.671, 3.633, 14.367], [0.444, 3.454, 20.721], [3.941, 7.239, 22.114], [5.689, 0.699, 22.48], [2.191, 9.824, 21.005], [4.38, 0.186, 16.475], [0.442, 8.704, 20.712], [2.195, 5.947, 22.484], [5.694, 4.58, 21.009], [5.807, 7.114, 18.148], [4.18, 1.176, 18.387], [8.277, 0.991, 16.764], [5.692, 9.827, 21.01], [9.196, 4.577, 21.012], [7.277, 5.354, 18.179], [10.025, 6.822, 14.652], [9.168, 5.238, 18.916], [3.93, 6.189, 18.377], [5.501, 9.955, 18.794], [2.19, 3.136, 22.541], [4.302, 2.77, 16.703], [3.942, 3.462, 20.724], [0.708, 5.184, 16.72], [2.192, 4.784, 18.826], [0.413, 6.121, 18.385], [7.732, 3.458, 17.418], [9.191, 0.696, 22.478], [3.943, 8.71, 20.725], [0.441, 0.73, 20.526], [7.428, 8.65, 16.453], [9.173, 10.186, 18.838], [7.441, 5.989, 20.53], [2.306, 2.799, 15.061], [9.206, 9.616, 16.946], [9.192, 3.138, 22.538], [5.69, 5.948, 22.483], [5.739, 1.355, 13.794], [7.442, 1.993, 22.108], [1.906, 8.808, 17.442], [7.441, 8.711, 20.724], [2.191, 0.694, 22.477], [3.941, 1.989, 22.109], [8.961, 2.723, 15.771], [2.26, 10.101, 18.851], [7.127, 6.602, 14.179], [7.742, 2.161, 11.513], [0.602, 10.379, 16.83], [10.383, 4.017, 14.184], [1.758, 5.557, 13.731], [6.138, 2.762, 12.495], [2.149, 7.294, 18.721], [3.491, 5.144, 16.543], [8.389, 7.627, 15.005], [1.509, 3.324, 13.552], [2.803, 6.995, 12.939], [9.447, 2.31, 19.165]]}, "structure_after_r2SCAN": {"cell_angstrom": [10.5, 10.5, 28.0], "elements": "O O O O O O Si O O O O Si O Si O O O O O O Si Si O O O Si O O Si Si O O Si O O O Si Si O O O Si O Si O Si O O O O O Si Si Si O O Si Si O Si O Si O Si O O O Si O O O Si O Hf Hf O O Hf O Hf Hf O O Hf O O Hf O O O O O Hf Hf Hf O O O O O O Hf O Hf O O O Hf O Hf O Hf Hf Hf O O Hf O O O O O O Hf O O O O O O O O Hf O O O Hf Hf O O Hf Hf O O O O O O Sn O O Ga Ga Sn O", "tags": "01110010100100101010101110010100001011001011010001100111001001001101110112221122112222222111111122212222122211122111112121111222112112212122211111111111111", "positions_angstrom": [[5.513, 0.102, 5.771], [9.422, 0.68, 9.951], [10.18, 5.805, 12.196], [6.138, 6.934, 10.605], [1.048, 9.253, 6.534], [4.401, 6.578, 8.659], [4.346, 3.604, 9.938], [0.268, 1.223, 5.73], [2.458, 8.741, 13.566], [9.171, 1.807, 7.716], [7.974, 6.078, 5.602], [4.666, 4.254, 15.585], [6.774, 4.021, 6.58], [9.333, 6.546, 8.343], [8.467, 10.251, 12.162], [2.059, 8.61, 8.848], [0.474, 10.434, 13.002], [5.366, 3.629, 8.662], [9.558, 6.792, 9.925], [2.837, 3.448, 9.221], [5.135, 7.661, 9.584], [8.251, 4.642, 6.38], [4.277, 5.051, 10.76], [9.149, 9.43, 14.554], [6.597, 4.744, 12.01], [6.03, 10.327, 8.785], [4.247, 4.987, 6.617], [6.702, 0.119, 10.218], [10.263, 1.562, 8.868], [2.414, 8.655, 10.371], [8.074, 7.434, 7.789], [4.642, 2.486, 6.363], [9.298, 1.867, 6.096], [9.106, 3.44, 5.658], [2.977, 0.761, 13.36], [2.879, 0.58, 6.27], [8.086, 0.722, 10.907], [7.274, 5.396, 14.824], [4.71, 0.629, 8.244], [7.489, 8.835, 5.675], [7.663, 3.917, 14.307], [4.408, 0.924, 6.654], [1.536, 7.441, 11.191], [0.128, 5.668, 13.768], [7.22, 0.104, 7.731], [5.491, 5.785, 11.587], [5.75, 8.758, 8.548], [9.016, 5.047, 7.77], [2.831, 7.26, 6.714], [1.747, 3.196, 11.707], [2.157, 9.995, 11.17], [1.318, 0.357, 6.65], [1.547, 7.996, 7.441], [1.529, 3.642, 10.175], [5.956, 5.207, 15.792], [1.178, 5.225, 10.056], [7.268, 7.373, 6.355], [4.265, 6.544, 7.037], [8.232, 6.0, 16.036], [5.257, 3.793, 7.049], [1.049, 0.831, 8.187], [9.424, 0.07, 13.431], [5.643, 7.14, 6.395], [7.098, 10.354, 6.12], [4.841, 2.56, 11.051], [3.966, 8.268, 10.592], [0.276, 7.023, 7.723], [2.017, 10.146, 12.801], [4.716, 6.527, 12.85], [0.254, 2.912, 9.55], [8.124, 0.929, 5.458], [0.289, 6.29, 10.829], [2.316, 2.25, 18.084], [0.474, 2.111, 21.81], [0.475, 7.366, 21.808], [5.727, 3.264, 22.232], [3.756, 8.097, 16.586], [4.183, 1.595, 14.691], [9.229, 8.516, 22.233], [9.226, 9.951, 20.704], [0.485, 1.345, 18.187], [0.195, 2.72, 16.593], [2.22, 8.514, 22.234], [7.474, 7.368, 21.813], [7.474, 0.862, 20.224], [3.974, 0.862, 20.221], [2.225, 4.7, 20.711], [5.725, 8.515, 22.241], [9.225, 6.074, 22.182], [5.496, 4.895, 18.578], [5.775, 2.21, 18.609], [10.489, 8.06, 17.193], [5.579, 8.952, 16.9], [1.963, 3.786, 16.742], [7.716, 1.806, 18.335], [9.274, 1.537, 14.042], [7.478, 3.588, 20.417], [3.975, 6.113, 20.226], [0.478, 6.105, 20.229], [4.694, 3.686, 14.064], [0.476, 3.579, 20.419], [3.974, 7.364, 21.813], [5.722, 0.824, 22.178], [2.224, 9.949, 20.703], [4.381, 0.252, 16.237], [0.475, 8.829, 20.41], [2.228, 6.072, 22.183], [5.726, 4.704, 20.707], [5.844, 7.212, 17.827], [4.207, 1.288, 18.132], [8.297, 1.08, 16.49], [5.724, 9.952, 20.709], [9.229, 4.702, 20.71], [7.305, 5.449, 17.854], [10.163, 6.992, 14.464], [9.19, 5.369, 18.592], [3.966, 6.303, 18.076], [5.564, 10.057, 18.495], [2.223, 3.261, 22.239], [4.392, 2.871, 16.432], [3.975, 3.587, 20.422], [0.766, 5.322, 16.434], [2.233, 4.915, 18.533], [0.451, 6.254, 18.1], [7.729, 3.549, 17.12], [9.224, 0.821, 22.177], [3.976, 8.836, 20.424], [0.474, 0.855, 20.225], [7.483, 8.668, 16.214], [9.189, 10.317, 18.569], [7.474, 6.114, 20.229], [2.356, 2.831, 14.879], [9.241, 9.699, 16.703], [9.225, 3.263, 22.236], [5.723, 6.073, 22.181], [5.867, 1.388, 13.723], [7.475, 2.118, 21.806], [1.952, 8.926, 17.142], [7.474, 8.836, 20.422], [2.224, 0.819, 22.175], [3.974, 2.114, 21.807], [8.974, 2.818, 15.532], [2.302, 10.216, 18.547], [7.271, 6.668, 13.828], [7.791, 2.206, 11.425], [0.616, 10.49, 16.555], [10.372, 4.093, 14.127], [1.812, 5.551, 13.617], [6.262, 2.868, 12.495], [2.191, 7.422, 18.413], [3.526, 5.23, 16.228], [8.465, 7.669, 14.796], [1.465, 3.348, 13.442], [2.878, 6.996, 12.888], [9.456, 2.43, 18.868]]}, "run_times": ["melt and quench of 2 cells with the learned potential PET-MAD, 64 runs (155 atoms): 1,915 to 4,981 s each on 4 vCPUs (AMD EPYC, Intel Xeon).", "r²SCAN relaxation, 128 runs (155 atoms): 108 to 999 s each on 16 vCPUs (AMD EPYC, Intel Xeon).", "HSE06 single point, 4 runs (155 atoms): 549 to 798 s each on 16 vCPUs (AMD EPYC, Intel Xeon)."]}